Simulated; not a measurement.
{"formula": "Li3MnCr2Se6", "space_group": "C2/m", "property": "magnetic ground state among collinear orders", "method": {"name": "r²SCAN", "program": "dft", "known_error": "On metals of V to Ni other than oxides and halides in our tests, it told rightly whether a magnet has a net moment or is an antiferromagnet in 82 of 96, made strong magnets' net moments 14% too large on average, and gave moments to 13 of 22 that have no magnetic order. Its competing phases and elements may have used any of our builds. Put on one zero, their energies agreed within 0.13 meV per atom in nine of ten, but about one magnetic run in fifty ended in another state."}, "notes": ["The moments are spins alone, and a site's is that within a sphere whose radius is about 0.4 of its atom's shortest bond.", "A label such as Se1 counts that element's sites, in the structure's order.", "The polarisation is averaged over about 0.1 eV.", "Without a U, r²SCAN can turn an insulating sulfide or selenide with moments into a metal, as r²SCAN did GaV₄S₈ in our tests, though most such metals had no gap in HSE06 either.", "r²SCAN can give a metal moments that are too large, or that the real one lacks, and can choose the wrong order."], "caution": "Some of these results are doubtful; see the notes after them.", "structure": {"cell": {"a": 6.427, "b": 11.154, "c": 6.622, "beta": 109.05}, "sites": [["Li", "2a", 0, 0, 0], ["Li", "4g", 0, 0.337, 0], ["Mn", "2d", 0, 0.5, 0.5], ["Cr", "4h", 0, 0.1669, 0.5], ["Se", "4i", 0.2367, 0, 0.7258], ["Se", "8j", 0.2458, 0.3304, 0.7272]], "relaxed_in": "r²SCAN", "starting_structure": "a calculated one from the Alexandria database"}, "values": {"magnetic_order": "ferromagnetic", "kind_of_order_is_decided_in_this_method": true, "net_moment_μB_per_formula_unit": 10.0, "magnetisation_T": 0.52, "site_moments_μB": {"Mn": 4.0, "Cr": 2.96, "Se1": -0.09, "Se2": -0.09}, "spin_polarisation_at_fermi_level_percent": 100, "whole_band_gap_of_the_insulating_spin_eV": 1.65, "list_of_orders": [{"order": "parallel spins", "energy_meV_per_magnetic_atom": 0}, {"order": "spins opposed in none of the Cr–Cr pairs at 3.71 Å, none of the Cr–Mn pairs at 3.71 Å and half at 6.61 Å", "energy_meV_per_magnetic_atom": 8.1}, {"order": "spins opposed in none of the Cr–Cr pairs at 3.71 Å, none of the Cr–Mn pairs at 3.71 Å and all at 6.61 Å", "energy_meV_per_magnetic_atom": 17.2}, {"order": "Cr opposed to Mn (spins opposed in none of the Cr–Cr pairs at 3.71 Å, all of the Cr–Mn pairs at 3.71 Å and all at 6.61 Å)", "energy_meV_per_magnetic_atom": 33}]}, "ground_state": {"method": "r²SCAN", "program": "dft", "energy_above_hull_meV_per_atom": 25}, "notes_on_the_results": {"notes": ["By their coarse meshes of k-points, the list's energies can be several meV off.", "This is the lowest state found from 13 collinear starts. The list's distances and energies, per Mn or Cr atom, are from rougher runs with fewer k-points, on the structure relaxed from parallel spins. With the two compared states relaxed and with the full k-points, the best other state (spins opposed in none of the Cr–Cr pairs at 3.71 Å, none of Cr–Mn at 3.71 Å and all at 6.61 Å) lies 7.6 meV per Mn or Cr atom higher. The list leaves out further states, from +33 up.", "The best other state, which lay at +17.2 meV per Mn or Cr atom in the rougher runs, has relaxed into a structure that differs from the ground state's by a strain of up to 1.0% and shifts of up to 0.10 Å. A start with parallel spins that is relaxed from there reaches no clearly lower form.", "The ground state's Fermi level lies about 0.7 eV below a gap of about 0.4 eV, with 1 hole between them for every 12 atoms. It is a half-metal, with its gap in the minority spin."]}}